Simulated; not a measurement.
{"material": "VIr₃ on Si(001)", "family": "metallic compounds on silicon and germanium", "design": {"semiconductor": "Si", "face": "(001)", "contact": "VIr3"}, "name": "VIr₃ on Si(001)", "semiconductor": "Si", "semiconductor_face": "(001)", "contact": "VIr3", "contact_structure": "relaxed from COD 1538096", "contact_space_group": "Pm-3m", "spin": "none, so any magnetic order is left out", "terminating_element": null, "segregated_element": null, "method": "Periodic cells of alternating semiconductor and contact, each with two interfaces and its own orientation of the contact, which takes the strain. The learned potential PET-MAD chose each cell's endings and arrangement. Our DFT code then relaxed all but the semiconductor's middle in r²SCAN (PAW, 480 eV). A barrier joins r²SCAN's Fermi level to the bulk's HSE06 band edges through the electrostatic potential in that middle, with spin–orbit coupling in the valence edge. It and the interface energy are means of the cell's two interfaces. The interface energy is against the bulk semiconductor and the strained contact, whose strain energy is the learned potential's, at the chemical potentials given, which are in the middle of any range that is left free, and against the pure element for any added atoms. That with no reservoir has each cell at the potentials that favour it least, of those that the two crystals allow. A relaxation has settled once its forces are under 0.12 eV/Å and the next step promises under 0.03 eV, or once they are under 0.35 eV/Å and two steps have gained under 0.03 eV.", "check_against_measurements": {"summary": "This method failed its comparison with measurements on such contacts. Against published barriers of 12 compound contacts on Si and Ge, half of them sputtered nitrides and most with one reading, it was 0.30 eV off (root mean square). The difference between two contacts was 0.36 eV off, which is worse than the 0.26 eV of predicting none, and had the right sign in only 7 of 18 pairs that differ by 0.2 eV or more. Three of the nitrides, including the worst miss, had an amorphous layer at the interface, which the calculation lacks, but it fails without them too. SiGe and interface energies are unchecked. So these values are this method's, and aren't known to be a real contact's.", "properties": {}}, "notes": ["every interface is clean and at 0 K; the search lets the outer 3 to 4 Å of each crystal mix, which for a reactive metal can take up most or all of the contact, as that may be only 11 Å thick", "the search is short and can miss the lowest arrangement, and the barriers have no image lowering or band bending", "the k-mesh is shifted to leave out the zone's centre, so states at a band's very edge aren't sampled; a negative barrier means that the Fermi level lies in the band, and its size is rough", "VASP supplied the band edges' small steps from the k-mesh to the true extrema, and the spin–orbit shift"], "caution": "Some of these results are doubtful; see the notes after them.", "electron_barrier_eV": 0.71, "hole_barrier_eV": 0.41, "hse06_band_gap_eV": 1.12, "interface_energy_J_per_m2": -0.19, "interface_energy_with_no_reservoir_J_per_m2": 0.24, "values_are": "means over the cells", "cells_without_a_result": 0, "barrier_standard_error_eV": 0.12, "barrier_standard_error_is": "from the difference between a cell's two interfaces", "chemical_potentials_against_the_elements_eV": {"Si": 0.0, "V": -1.07, "Ir": -0.36}, "cells": [{"contact_face": "(100)", "contact_strains_percent": [1.0, 1.0], "area_angstrom2": 59.2, "formula": "Ir47Si72V12", "electron_barrier_eV": 0.61, "hole_barrier_eV": 0.51, "interface_energy_J_per_m2": -0.14, "rough_electron_barriers_at_the_semiconductors_upper_and_lower_faces_from_the_field_in_its_middle_eV": [0.47, 0.74], "k_mesh": [4, 4, 1], "largest_force_eV_per_angstrom": 0.092, "relaxation_settled": true, "thickest_mixed_layer_angstrom": 3.5, "contact_atoms": 59, "contact_atoms_over_3.6_angstrom_from_the_semiconductors": 29, "structure_from_the_learned_potential": {"lattice_angstrom": [[7.693, 0.0, 0.0], [0.0, 7.693, 0.0], [3.802, 1.813, 37.534]], "species": ["Si", "Ir", "Ir", "Ir", "Ir", "Ir", "Ir", "Ir", "Si", "Si", "Si", "Si", "Si", "Si", "Ir", "Ir", "Ir", "Ir", "Si", "Si", "Si", "Si", "Si", "Si", "Si", "Si", "Si", "Si", "Si", "Si", "Si", "Si", "Si", "Si", "Si", "Si", "Si", "Si", "Si", "Si", "Si", "Si", "Si", "Si", "Si", "Si", "Si", "Si", "Si", "Si", "Si", "Si", "Si", "Si", "Si", "Si", "Si", "Si", "Si", "Si", "Si", "Si", "Si", "Si", "Si", "Si", "Si", "Si", "Si", "Si", "Si", "Si", "Si", "Si", "Si", "Si", "Si", "Si", "Si", "Si", "Si", "Si", "Si", "Ir", "Ir", "Ir", "Ir", "Ir", "Ir", "Ir", "Ir", "V", "V", "V", "V", "Ir", "Ir", "Ir", "Ir", "Ir", "Ir", "Ir", "Ir", "Ir", "Ir", "Ir", "Ir", "V", "V", "V", "V", "Ir", "Ir", "Ir", "Ir", "Ir", "Ir", "Ir", "Ir", "Ir", "Ir", "Ir", "Ir", "V", "V", "V", "V", "Ir", "Ir", "Ir", "Ir"], "cartesian_positions_angstrom": [[2.04, 2.054, -14.852], [3.8, 0.121, -14.63], [1.968, 5.873, -14.614], [3.806, 3.953, -14.586], [0.107, 3.885, -14.52], [5.797, 5.953, -14.514], [5.793, 2.028, -14.45], [0.213, 0.244, -14.317], [0.05, 5.945, -13.115], [5.669, 4.026, -12.949], [5.358, 0.15, -12.848], [2.064, 4.042, -12.83], [0.07, 2.018, -12.771], [2.289, 0.213, -12.79], [3.814, 5.846, -12.536], [7.688, 4.246, -11.635], [5.744, 2.003, -11.358], [2.009, 2.056, -11.246], [3.891, 3.703, -11.143], [7.706, 0.89, -10.282], [3.866, 0.905, -10.234], [3.845, 6.143, -10.174], [7.698, 6.099, -10.125], [5.8, 1.87, -8.933], [1.875, 1.866, -8.867], [5.762, 5.808, -8.831], [1.934, 5.805, -8.818], [5.777, 3.824, -7.557], [1.907, 3.832, -7.528], [5.773, 7.701, -7.458], [1.939, 7.694, -7.435], [3.848, 3.827, -6.158], [3.859, 0.014, -6.096], [-0.01, 3.84, -6.144], [0.004, 0.008, -6.105], [3.846, 5.77, -4.76], [3.846, 1.923, -4.76], [0.0, 5.77, -4.76], [0.0, 1.923, -4.76], [5.77, 1.923, -3.4], [5.77, 5.77, -3.4], [1.923, 1.923, -3.4], [1.923, 5.77, -3.4], [5.77, 3.846, -2.04], [5.77, 7.693, -2.04], [1.923, 3.846, -2.04], [1.923, 7.693, -2.04], [0.0, 0.0, -0.68], [0.0, 3.846, -0.68], [3.846, 0.0, -0.68], [3.846, 3.846, -0.68], [0.0, 1.923, 0.68], [0.0, 5.77, 0.68], [3.846, 1.923, 0.68], [3.846, 5.77, 0.68], [1.923, 5.77, 2.04], [1.923, 1.923, 2.04], [5.77, 5.77, 2.04], [5.77, 1.923, 2.04], [1.923, 7.693, 3.4], [1.923, 3.846, 3.4], [5.77, 7.693, 3.4], [5.77, 3.846, 3.4], [3.846, 3.846, 4.76], [3.846, 0.0, 4.76], [0.0, 3.846, 4.76], [0.0, 0.0, 4.76], [3.845, 5.769, 6.124], [3.845, 1.922, 6.124], [7.691, 5.769, 6.124], [7.691, 1.922, 6.124], [5.768, 1.916, 7.484], [1.921, 1.917, 7.484], [1.921, 5.762, 7.484], [5.768, 5.763, 7.484], [1.921, 7.684, 8.823], [5.768, 3.838, 8.823], [5.768, 7.684, 8.824], [1.921, 3.838, 8.824], [7.689, 0.0, 10.171], [3.841, -0.001, 10.171], [7.687, 3.845, 10.171], [3.843, 3.846, 10.171], [5.766, -0.004, 11.586], [1.919, 3.842, 11.587], [1.919, -0.004, 11.59], [5.766, 3.842, 11.59], [7.689, 5.768, 11.642], [3.842, 1.922, 11.642], [7.689, 1.922, 11.643], [3.842, 5.768, 11.644], [1.92, 5.76, 13.398], [5.766, 1.912, 13.398], [5.766, 5.771, 13.397], [1.92, 1.923, 13.398], [7.687, 3.846, 13.508], [3.839, 3.844, 13.509], [7.685, -0.003, 13.508], [3.84, -0.0, 13.508], [3.84, 5.77, 15.404], [3.84, 1.924, 15.411], [7.687, 5.771, 15.406], [7.687, 1.924, 15.401], [1.917, 0.001, 15.39], [1.918, 3.847, 15.394], [5.763, 0.0, 15.395], [5.763, 3.847, 15.394], [1.92, 5.788, 17.23], [1.918, 1.9, 17.232], [5.766, 5.736, 17.226], [5.767, 1.953, 17.226], [3.839, -0.007, 17.288], [3.836, 3.853, 17.297], [7.682, 0.004, 17.278], [7.689, 3.841, 17.289], [3.831, 5.776, 19.208], [3.827, 1.919, 19.191], [7.694, 5.769, 19.165], [7.697, 1.925, 19.19], [1.913, 0.0, 19.184], [1.922, 3.85, 19.187], [5.762, 0.002, 19.177], [5.762, 3.843, 19.193], [1.915, 5.732, 21.066], [1.935, 1.97, 21.044], [5.76, 5.897, 20.965], [5.739, 1.813, 20.952], [3.812, 0.021, 21.118], [3.848, 3.817, 21.115], [7.704, -0.014, 21.062], [7.698, 3.858, 21.081]]}, "structure_relaxed_in_r2scan": {"lattice_angstrom": [[7.693, 0.0, 0.0], [0.0, 7.693, 0.0], [3.779, 1.853, 37.492]], "species": ["Si", "Ir", "Ir", "Ir", "Ir", "Ir", "Ir", "Ir", "Si", "Si", "Si", "Si", "Si", "Si", "Ir", "Ir", "Ir", "Ir", "Si", "Si", "Si", "Si", "Si", "Si", "Si", "Si", "Si", "Si", "Si", "Si", "Si", "Si", "Si", "Si", "Si", "Si", "Si", "Si", "Si", "Si", "Si", "Si", "Si", "Si", "Si", "Si", "Si", "Si", "Si", "Si", "Si", "Si", "Si", "Si", "Si", "Si", "Si", "Si", "Si", "Si", "Si", "Si", "Si", "Si", "Si", "Si", "Si", "Si", "Si", "Si", "Si", "Si", "Si", "Si", "Si", "Si", "Si", "Si", "Si", "Si", "Si", "Si", "Si", "Ir", "Ir", "Ir", "Ir", "Ir", "Ir", "Ir", "Ir", "V", "V", "V", "V", "Ir", "Ir", "Ir", "Ir", "Ir", "Ir", "Ir", "Ir", "Ir", "Ir", "Ir", "Ir", "V", "V", "V", "V", "Ir", "Ir", "Ir", "Ir", "Ir", "Ir", "Ir", "Ir", "Ir", "Ir", "Ir", "Ir", "V", "V", "V", "V", "Ir", "Ir", "Ir", "Ir"], "cartesian_positions_angstrom": [[2.103, 1.985, -14.798], [3.838, 0.072, -14.607], [1.973, 5.838, -14.591], [3.778, 3.847, -14.451], [0.108, 3.863, -14.488], [5.832, 5.899, -14.517], [5.814, 1.966, -14.383], [0.234, 0.188, -14.304], [0.025, 5.949, -13.041], [5.79, 4.025, -12.978], [5.38, 0.053, -12.79], [1.946, 4.105, -12.818], [0.109, 1.993, -12.808], [2.291, 0.171, -12.775], [3.811, 5.837, -12.51], [7.686, 4.24, -11.551], [5.792, 1.965, -11.398], [1.963, 2.045, -11.255], [3.879, 3.483, -11.611], [7.71, 0.858, -10.268], [3.851, 0.994, -10.154], [3.834, 6.294, -10.2], [7.686, 6.096, -10.072], [5.829, 1.882, -8.939], [1.86, 1.881, -8.854], [5.714, 5.807, -8.848], [1.963, 5.797, -8.838], [5.771, 3.828, -7.562], [1.912, 3.836, -7.523], [5.768, 7.69, -7.469], [1.929, 7.678, -7.442], [3.851, 3.829, -6.157], [3.854, 0.018, -6.102], [-0.012, 3.848, -6.15], [-0.003, 0.009, -6.107], [3.846, 5.77, -4.76], [3.846, 1.923, -4.76], [0.0, 5.77, -4.76], [0.0, 1.923, -4.76], [5.77, 1.923, -3.4], [5.77, 5.77, -3.4], [1.923, 1.923, -3.4], [1.923, 5.77, -3.4], [5.77, 3.846, -2.04], [5.77, 7.693, -2.04], [1.923, 3.846, -2.04], [1.923, 7.693, -2.04], [0.0, 0.0, -0.68], [0.0, 3.846, -0.68], [3.846, 0.0, -0.68], [3.846, 3.846, -0.68], [0.0, 1.923, 0.68], [0.0, 5.77, 0.68], [3.846, 1.923, 0.68], [3.846, 5.77, 0.68], [1.923, 5.77, 2.04], [1.923, 1.923, 2.04], [5.77, 5.77, 2.04], [5.77, 1.923, 2.04], [1.923, 7.693, 3.4], [1.923, 3.846, 3.4], [5.77, 7.693, 3.4], [5.77, 3.846, 3.4], [3.846, 3.846, 4.76], [3.846, 0.0, 4.76], [0.0, 3.846, 4.76], [0.0, 0.0, 4.76], [3.845, 5.769, 6.127], [3.845, 1.923, 6.127], [7.69, 5.769, 6.127], [7.69, 1.923, 6.128], [5.767, 1.919, 7.49], [1.922, 1.924, 7.487], [1.921, 5.766, 7.486], [5.767, 5.77, 7.49], [1.919, 7.691, 8.816], [5.766, 3.844, 8.821], [5.766, 7.691, 8.83], [1.919, 3.845, 8.827], [7.696, 0.0, 10.166], [3.835, -0.001, 10.167], [7.684, 3.844, 10.166], [3.846, 3.848, 10.166], [5.765, -0.002, 11.633], [1.918, 3.844, 11.64], [1.918, -0.001, 11.654], [5.765, 3.845, 11.644], [7.689, 5.769, 11.668], [3.84, 1.922, 11.668], [7.689, 1.922, 11.669], [3.84, 5.768, 11.668], [1.919, 5.762, 13.341], [5.765, 1.914, 13.337], [5.765, 5.775, 13.338], [1.918, 1.928, 13.341], [7.694, 3.846, 13.531], [3.837, 3.845, 13.532], [7.68, -0.003, 13.531], [3.849, 0.0, 13.531], [3.843, 5.771, 15.423], [3.845, 1.921, 15.43], [7.686, 5.768, 15.427], [7.685, 1.921, 15.423], [1.918, -0.003, 15.419], [1.916, 3.843, 15.429], [5.766, -0.002, 15.427], [5.763, 3.843, 15.429], [1.918, 5.786, 17.21], [1.914, 1.903, 17.215], [5.762, 5.738, 17.212], [5.762, 1.951, 17.213], [3.832, -0.008, 17.294], [3.841, 3.851, 17.309], [7.691, 0.004, 17.287], [7.693, 3.839, 17.306], [3.826, 5.771, 19.216], [3.83, 1.922, 19.199], [7.693, 5.768, 19.187], [7.698, 1.916, 19.211], [1.911, -0.0, 19.192], [1.928, 3.852, 19.192], [5.763, 0.002, 19.216], [5.771, 3.845, 19.22], [1.897, 5.742, 21.063], [1.931, 1.967, 21.04], [5.761, 5.883, 20.969], [5.714, 1.825, 20.966], [3.83, 0.009, 21.082], [3.863, 3.824, 21.098], [7.69, -0.038, 21.058], [7.752, 3.861, 21.072]]}}, {"contact_face": "(110)", "contact_strains_percent": [1.0, -4.8], "area_angstrom2": 59.2, "formula": "Ir52Si83V15", "electron_barrier_eV": 0.8, "hole_barrier_eV": 0.31, "interface_energy_J_per_m2": -0.24, "rough_electron_barriers_at_the_semiconductors_upper_and_lower_faces_from_the_field_in_its_middle_eV": [1.01, 0.6], "k_mesh": [6, 4, 1], "largest_force_eV_per_angstrom": 0.064, "relaxation_settled": true, "thickest_mixed_layer_angstrom": 2.9, "contact_atoms": 67, "contact_atoms_over_3.6_angstrom_from_the_semiconductors": 32, "structure_from_the_learned_potential": {"lattice_angstrom": [[3.846, 3.846, 0.0], [-7.693, 7.693, 0.0], [1.528, -5.209, 42.633]], "species": ["Ir", "Ir", "Ir", "Ir", "Ir", "Ir", "V", "V", "Ir", "Ir", "V", "Ir", "Si", "Si", "Ir", "Si", "Ir", "Si", "Ir", "Si", "Ir", "Ir", "Ir", "Si", "Ir", "Si", "Si", "Si", "Si", "Si", "Si", "Si", "Si", "Si", "Si", "Si", "Si", "Si", "Si", "Si", "Si", "Si", "Si", "Si", "Si", "Si", "Si", "Si", "Si", "Si", "Si", "Si", "Si", "Si", "Si", "Si", "Si", "Si", "Si", "Si", "Si", "Si", "Si", "Si", "Si", "Si", "Si", "Si", "Si", "Si", "Si", "Si", "Si", "Si", "Si", "Si", "Si", "Si", "Si", "Si", "Si", "Si", "Si", "Si", "Si", "Si", "Si", "Si", "Si", "Si", "Si", "Si", "Si", "Si", "Si", "Ir", "Si", "Ir", "Si", "Si", "Ir", "Si", "Si", "Ir", "Ir", "Ir", "Si", "Si", "Ir", "Ir", "Ir", "V", "V", "V", "Ir", "Ir", "Ir", "Ir", "Ir", "Ir", "V", "V", "V", "Ir", "Ir", "Ir", "Ir", "Ir", "Ir", "Ir", "Ir", "Ir", "V", "V", "V", "Ir", "Ir", "Ir", "Ir", "Ir", "Ir", "Ir", "Ir", "Ir", "V", "V", "V", "Ir", "Ir", "Ir"], "cartesian_positions_angstrom": [[-1.607, 6.984, -17.135], [-4.202, 9.497, -17.142], [-3.57, 5.013, -17.123], [-6.145, 7.565, -17.116], [-1.025, 2.44, -17.11], [0.905, 4.414, -17.056], [-1.416, 4.74, -15.914], [1.259, 2.153, -15.872], [-1.931, 9.232, -15.691], [3.169, 4.006, -15.536], [-3.54, 7.074, -15.477], [0.559, 6.617, -15.486], [-1.07, 2.307, -14.606], [-3.98, 9.562, -14.587], [-5.743, 7.912, -14.468], [-3.879, 4.814, -14.36], [0.657, 4.129, -14.297], [-1.378, 6.238, -14.006], [-1.912, 4.026, -13.248], [2.642, 3.927, -13.056], [-2.06, 8.179, -13.034], [0.352, 1.831, -12.543], [-4.243, 6.521, -12.523], [-6.463, 7.219, -12.304], [-4.486, 9.446, -12.274], [-0.029, 4.147, -11.888], [-3.842, 4.011, -11.774], [-3.081, 7.973, -10.94], [0.07, 5.891, -10.299], [0.046, 1.332, -10.233], [-3.871, 5.83, -10.165], [-3.966, 10.343, -10.06], [-1.879, 1.892, -8.92], [-1.863, 5.764, -8.907], [-1.979, 9.63, -8.856], [1.865, 1.926, -8.805], [-1.883, 3.826, -7.54], [-1.916, 7.682, -7.504], [1.853, 3.865, -7.474], [-5.733, 7.698, -7.448], [-0.018, 0.0, -6.141], [-0.025, 3.851, -6.101], [0.025, 7.694, -6.154], [-3.818, 7.687, -6.107], [0.0, 1.923, -4.76], [0.0, 5.77, -4.76], [-3.846, 5.77, -4.76], [-3.846, 9.616, -4.76], [-5.77, 5.77, -3.4], [1.923, 1.923, -3.4], [-1.923, 1.923, -3.4], [-1.923, 5.77, -3.4], [-5.77, 7.693, -2.04], [1.923, 3.846, -2.04], [-1.923, 3.846, -2.04], [-1.923, 7.693, -2.04], [0.0, 7.693, -0.68], [-3.846, 7.693, -0.68], [0.0, 0.0, -0.68], [0.0, 3.846, -0.68], [-3.846, 5.77, 0.68], [-3.846, 9.616, 0.68], [0.0, 1.923, 0.68], [0.0, 5.77, 0.68], [-1.923, 1.923, 2.04], [-1.923, 5.77, 2.04], [-1.923, 9.616, 2.04], [-5.77, 9.616, 2.04], [-1.923, 3.846, 3.4], [-1.923, 7.693, 3.4], [-5.77, 7.693, 3.4], [1.923, 3.846, 3.4], [0.0, 0.0, 4.76], [0.0, 3.846, 4.76], [-3.846, 3.846, 4.76], [-3.846, 7.693, 4.76], [-0.011, 1.916, 6.125], [-0.01, 5.768, 6.121], [-3.808, 5.772, 6.127], [-3.872, 9.621, 6.131], [-5.758, 5.781, 7.431], [1.904, 5.771, 7.48], [1.889, 1.93, 7.523], [-1.894, 5.732, 7.544], [-1.829, 7.737, 8.8], [-5.789, 7.655, 8.847], [1.786, 3.884, 8.868], [-1.88, 3.778, 8.928], [-3.761, 7.633, 10.103], [3.735, 3.864, 10.117], [0.029, 7.539, 10.283], [-0.044, 3.959, 10.441], [-4.0, 9.571, 11.368], [-3.104, 5.762, 11.412], [0.296, 1.785, 11.653], [-0.492, 5.838, 11.894], [-5.89, 6.524, 12.425], [-5.554, 8.844, 12.961], [1.424, 6.07, 13.165], [-2.28, 7.063, 13.308], [-4.431, 4.876, 13.316], [-0.64, 3.983, 13.418], [2.752, 3.179, 13.977], [-0.401, 1.569, 14.046], [-3.135, 9.14, 14.451], [-0.422, 6.328, 14.69], [-5.266, 7.075, 14.724], [-2.616, 4.261, 14.851], [-3.102, 6.493, 15.528], [-5.646, 9.278, 15.72], [-0.378, 3.848, 15.807], [1.651, 5.678, 16.025], [-1.176, 8.417, 16.042], [-3.678, 11.183, 16.109], [-3.348, 8.808, 17.201], [-5.228, 6.923, 17.271], [-0.757, 6.181, 17.267], [-2.649, 4.301, 17.282], [1.803, 3.649, 17.372], [-0.04, 1.782, 17.399], [-0.457, 3.998, 18.749], [-2.961, 6.534, 18.664], [-5.548, 9.071, 18.749], [1.487, 5.921, 18.664], [-1.077, 8.469, 18.598], [-3.624, 11.012, 18.685], [-0.115, 1.735, 20.06], [-2.699, 4.303, 20.05], [-5.228, 6.84, 20.042], [1.815, 3.666, 20.07], [-0.76, 6.234, 20.041], [-3.311, 8.768, 20.024], [1.491, 5.891, 21.469], [-1.082, 8.46, 21.419], [-3.624, 11.021, 21.422], [-0.439, 3.985, 21.418], [-2.992, 6.543, 21.409], [-5.559, 9.096, 21.41], [1.815, 3.643, 22.793], [-0.765, 6.233, 22.791], [-3.307, 8.788, 22.764], [-0.106, 1.731, 22.788], [-2.7, 4.297, 22.77], [-5.23, 6.86, 22.787], [-0.439, 3.998, 24.142], [-2.967, 6.504, 24.198], [-5.548, 9.086, 24.161], [1.488, 5.896, 24.155], [-1.086, 8.477, 24.189], [-3.624, 11.025, 24.142]]}, "structure_relaxed_in_r2scan": {"lattice_angstrom": [[3.846, 3.846, 0.0], [-7.693, 7.693, 0.0], [1.511, -5.205, 42.59]], "species": ["Ir", "Ir", "Ir", "Ir", "Ir", "Ir", "V", "V", "Ir", "Ir", "V", "Ir", "Si", "Si", "Ir", "Si", "Ir", "Si", "Ir", "Si", "Ir", "Ir", "Ir", "Si", "Ir", "Si", "Si", "Si", "Si", "Si", "Si", "Si", "Si", "Si", "Si", "Si", "Si", "Si", "Si", "Si", "Si", "Si", "Si", "Si", "Si", "Si", "Si", "Si", "Si", "Si", "Si", "Si", "Si", "Si", "Si", "Si", "Si", "Si", "Si", "Si", "Si", "Si", "Si", "Si", "Si", "Si", "Si", "Si", "Si", "Si", "Si", "Si", "Si", "Si", "Si", "Si", "Si", "Si", "Si", "Si", "Si", "Si", "Si", "Si", "Si", "Si", "Si", "Si", "Si", "Si", "Si", "Si", "Si", "Si", "Si", "Ir", "Si", "Ir", "Si", "Si", "Ir", "Si", "Si", "Ir", "Ir", "Ir", "Si", "Si", "Ir", "Ir", "Ir", "V", "V", "V", "Ir", "Ir", "Ir", "Ir", "Ir", "Ir", "V", "V", "V", "Ir", "Ir", "Ir", "Ir", "Ir", "Ir", "Ir", "Ir", "Ir", "V", "V", "V", "Ir", "Ir", "Ir", "Ir", "Ir", "Ir", "Ir", "Ir", "Ir", "V", "V", "V", "Ir", "Ir", "Ir"], "cartesian_positions_angstrom": [[-1.579, 6.972, -17.129], [-4.187, 9.52, -17.117], [-3.554, 4.997, -17.118], [-6.145, 7.577, -17.087], [-1.012, 2.427, -17.075], [0.916, 4.392, -17.023], [-1.393, 4.746, -15.874], [1.278, 2.145, -15.798], [-1.91, 9.231, -15.685], [3.176, 4.001, -15.489], [-3.545, 7.092, -15.456], [0.54, 6.596, -15.445], [-1.076, 2.308, -14.588], [-3.945, 9.572, -14.565], [-5.743, 7.889, -14.422], [-3.871, 4.803, -14.354], [0.676, 4.124, -14.286], [-1.408, 6.231, -13.974], [-1.898, 4.021, -13.221], [2.639, 3.921, -13.016], [-2.057, 8.18, -13.028], [0.343, 1.841, -12.538], [-4.245, 6.511, -12.503], [-6.44, 7.255, -12.223], [-4.493, 9.426, -12.27], [-0.031, 4.152, -11.859], [-3.821, 4.027, -11.762], [-3.069, 7.97, -10.929], [0.051, 5.919, -10.286], [0.028, 1.329, -10.225], [-3.859, 5.834, -10.133], [-3.964, 10.368, -10.081], [-1.89, 1.906, -8.914], [-1.864, 5.763, -8.879], [-1.992, 9.61, -8.876], [1.862, 1.917, -8.814], [-1.891, 3.826, -7.523], [-1.92, 7.685, -7.494], [1.848, 3.863, -7.482], [-5.741, 7.69, -7.455], [-0.022, 0.002, -6.146], [-0.027, 3.851, -6.099], [0.017, 7.696, -6.147], [-3.826, 7.68, -6.108], [0.0, 1.923, -4.76], [0.0, 5.77, -4.76], [-3.846, 5.77, -4.76], [-3.846, 9.616, -4.76], [-5.77, 5.77, -3.4], [1.923, 1.923, -3.4], [-1.923, 1.923, -3.4], [-1.923, 5.77, -3.4], [-5.77, 7.693, -2.04], [1.923, 3.846, -2.04], [-1.923, 3.846, -2.04], [-1.923, 7.693, -2.04], [0.0, 7.693, -0.68], [-3.846, 7.693, -0.68], [0.0, 0.0, -0.68], [0.0, 3.846, -0.68], [-3.846, 5.77, 0.68], [-3.846, 9.616, 0.68], [0.0, 1.923, 0.68], [0.0, 5.77, 0.68], [-1.923, 1.923, 2.04], [-1.923, 5.77, 2.04], [-1.923, 9.616, 2.04], [-5.77, 9.616, 2.04], [-1.923, 3.846, 3.4], [-1.923, 7.693, 3.4], [-5.77, 7.693, 3.4], [1.923, 3.846, 3.4], [0.0, 0.0, 4.76], [0.0, 3.846, 4.76], [-3.846, 3.846, 4.76], [-3.846, 7.693, 4.76], [0.005, 1.912, 6.122], [-0.001, 5.766, 6.121], [-3.805, 5.773, 6.131], [-3.868, 9.623, 6.132], [-5.755, 5.784, 7.437], [1.924, 5.765, 7.469], [1.898, 1.936, 7.524], [-1.884, 5.728, 7.536], [-1.822, 7.731, 8.796], [-5.782, 7.667, 8.843], [1.797, 3.887, 8.876], [-1.856, 3.769, 8.916], [-3.76, 7.654, 10.095], [3.753, 3.887, 10.128], [0.052, 7.536, 10.247], [-0.033, 3.965, 10.442], [-3.991, 9.582, 11.388], [-3.138, 5.764, 11.39], [0.317, 1.819, 11.635], [-0.487, 5.88, 11.906], [-5.826, 6.555, 12.366], [-5.554, 8.869, 12.976], [1.432, 6.176, 13.125], [-2.308, 7.041, 13.249], [-4.475, 4.862, 13.288], [-0.657, 4.006, 13.412], [2.74, 3.206, 13.962], [-0.413, 1.591, 14.02], [-3.173, 9.126, 14.446], [-0.434, 6.319, 14.656], [-5.287, 7.046, 14.713], [-2.627, 4.275, 14.817], [-3.081, 6.52, 15.503], [-5.643, 9.269, 15.731], [-0.386, 3.853, 15.82], [1.641, 5.674, 15.969], [-1.162, 8.402, 15.986], [-3.704, 11.192, 16.06], [-3.341, 8.818, 17.145], [-5.235, 6.902, 17.238], [-0.754, 6.197, 17.243], [-2.663, 4.313, 17.26], [1.792, 3.651, 17.373], [-0.061, 1.776, 17.389], [-0.455, 4.012, 18.716], [-2.977, 6.552, 18.648], [-5.541, 9.079, 18.688], [1.473, 5.926, 18.649], [-1.094, 8.461, 18.557], [-3.625, 10.996, 18.659], [-0.112, 1.733, 20.036], [-2.709, 4.313, 20.036], [-5.232, 6.839, 20.028], [1.81, 3.661, 20.051], [-0.765, 6.241, 20.036], [-3.303, 8.775, 20.022], [1.485, 5.892, 21.436], [-1.082, 8.466, 21.413], [-3.64, 11.028, 21.399], [-0.439, 3.986, 21.386], [-2.999, 6.541, 21.402], [-5.565, 9.099, 21.395], [1.806, 3.649, 22.775], [-0.776, 6.224, 22.785], [-3.307, 8.794, 22.732], [-0.117, 1.729, 22.768], [-2.699, 4.297, 22.75], [-5.245, 6.855, 22.747], [-0.449, 3.99, 24.162], [-2.992, 6.514, 24.158], [-5.548, 9.09, 24.155], [1.486, 5.904, 24.148], [-1.084, 8.478, 24.183], [-3.624, 11.015, 24.133]]}}], "notes_on_the_results": {"notes": ["at hole barriers under 0.25 eV the Fermi level is inside r²SCAN's own valence band, whose holes may hold the barrier up", "in all of its cells the two crystals have mixed, so the interface isn't abrupt: the barrier there is that of the mixed layer found, and not of the contact's own crystal and face, and the interface energy includes the heat of that reaction, as far as this thin cell and short search let it go", "the search could add or remove atoms at the chemical potentials given, as if from a reservoir, and the interface energy includes what that gained; had the two crystals been their only source, with pure elements left over, the same cells would give 0.24 J/m², or less if those elements reacted in turn"]}, "run_times": ["structure search with the learned potential PET-MAD, 3 runs (131 to 156 atoms): 832 to 975 s each on 16 vCPUs (AMD EPYC).", "r²SCAN relaxation in our DFT code, 2 runs (131 to 150 atoms): 248 to 370 s each on 16 vCPUs (AMD EPYC, Intel Xeon).", "r²SCAN single point in our DFT code (131 atoms): 1,194 s on 16 vCPUs (AMD EPYC).", "r²SCAN single point in our DFT code (150 atoms): 259 s on 16 vCPUs (AMD EPYC)."]}